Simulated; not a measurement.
{"formula": "C13H13AgN4O4S", "space_group": "P-1", "property": "band gap", "method": {"name": "HSE06, without phonons or spin–orbit coupling, but for the values that name the coupling", "program": "dft", "known_error": "In our tests on 80 compounds of Cu or Ag, HSE06 missed the measured gap by 0.35 eV on average, and was usually too narrow."}, "notes": ["Coordinates of k are in the reciprocal axes of the conventional cell."], "values": {"band_gap_eV": 3.86, "gap_type": "indirect, but nearly direct", "valence_top_at": "zone-boundary point k = (0, 0, 0.5)", "conduction_bottom_at": "zone-boundary point k = (0.5, 0, 0)", "least_direct_gap_eV": 3.89, "least_direct_gap_at": "zone-boundary point k = (0, 0, 0.5)", "band_gap_with_spin_orbit_eV": 3.85}, "structure": {"cell": {"a": 7.973, "b": 9.305, "c": 10.386, "alpha": 92.78, "beta": 71.92, "gamma": 77.19}, "sites": [["Ag", "2i", 0.192, 0.4472, 0.0894], ["C", "2i", 0.0605, 0.2712, 0.3524], ["C", "2i", 0.0893, 0.1575, 0.4327], ["C", "2i", 0.1047, 0.8142, 0.1422], ["C", "2i", 0.2307, 0.8425, 0.8451], ["C", "2i", 0.213, 0.5609, 0.4758], ["C", "2i", 0.2359, 0.0362, 0.3771], ["C", "2i", 0.276, 0.8761, 0.7114], ["C", "2i", 0.3121, 0.1435, 0.1712], ["C", "2i", 0.3293, 0.7115, 0.8725], ["C", "2i", 0.3513, 0.0277, 0.2438], ["C", "2i", 0.418, 0.7829, 0.6083], ["C", "2i", 0.4699, 0.6131, 0.7691], ["C", "2i", 0.4823, 0.3491, 0.3635], ["O", "2i", 0.1539, 0.4472, 0.8248], ["O", "2i", 0.2183, 0.6307, 0.3781], ["O", "2i", 0.2738, 0.2496, 0.8997], ["O", "2i", 0.295, 0.2431, 0.686], ["N", "2i", 0.0806, 0.6022, 0.6037], ["N", "2i", 0.1713, 0.2635, 0.2231], ["N", "2i", 0.242, 0.3126, 0.8027], ["N", "2i", 0.3358, 0.4313, 0.4734], ["H", "2i", -0.0091, 0.818, 0.1046], ["H", "2i", -0.0033, 0.1673, 0.5352], ["H", "2i", 0.0975, 0.5396, 0.6792], ["H", "2i", 0.0728, 0.7834, 0.2452], ["H", "2i", 0.1232, 0.9192, 0.9253], ["H", "2i", 0.1401, 0.9207, 0.1409], ["H", "2i", 0.203, 0.9793, 0.6888], ["H", "2i", 0.2592, 0.9468, 0.4374], ["H", "2i", 0.3111, 0.3786, 0.559], ["H", "2i", 0.3962, 0.1432, 0.0667], ["H", "2i", 0.4576, 0.8117, 0.5054], ["H", "2i", 0.4557, 0.4894, 0.209], ["H", "2i", 0.4686, 0.9349, 0.1983], ["S", "2i", 0.2992, 0.6698, 0.0419]], "relaxed_in": "r²SCAN+rVV10", "starting_structure": "a measured one from the Crystallography Open Database"}, "ground_state": {"method": "r²SCAN+rVV10", "program": "dft", "energy_above_hull_meV_per_atom": 314, "band_gap_eV": 2.93, "magnetic_order": "none"}, "notes_on_the_results": {"notes": ["The gap with spin–orbit coupling is HSE06's, less the 0.01 eV that the coupling takes from the gap in r²SCAN on this structure."]}, "run_times": {"this_property": ["HSE06 single point with band energies (72 atoms, 12 k-points, bands at 6 k-points): 38 s on 32 vCPUs (AMD EPYC).", "r²SCAN single point, 2 runs (72 atoms): 10 s (18 k-points) and 24 s (72 k-points) on 16 vCPUs (AMD EPYC).", "r²SCAN single point with band energies, 2 runs (72 atoms, 18 k-points): 30 s (bands at 52 k-points) and 47 s (bands at 96 k-points) on 16 vCPUs (AMD EPYC).", "r²SCAN+SOC single point with band energies (72 atoms, 18 k-points, with a search for the band edges over many further k-points): 44 s on 16 vCPUs (AMD EPYC).", "Together these used 62 vCPU-minutes.", "Of these, the runs added for a study of the band edges with spin–orbit coupling (methods run: r²SCAN, r²SCAN+SOC) used 41 vCPU-minutes.", "A calculation may also rest on runs that weren't added for it."]}}